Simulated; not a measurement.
{"formula": "PuGa4", "space_group": "Imma", "property": "Bader charges", "method": {"name": "r²SCAN, with Bader's analysis of the density", "program": "our DFT code", "known_error": "In our tests on over 100 crystals, our DFT code's and VASP's mean charges of an element differed by 0.01 e in the median, and by about 0.3 e at most, in perchlorates, where our DFT code's match a calculation with all the electrons."}, "notes": ["Sites are numbered by element in the order of the structure's list, and are given only where an element's atoms differ by 0.05 e or more.", "A Bader charge is not an oxidation state: in a salt it's usually smaller, and in an alloy it also counts how the atoms share the space.", "Our own script averages the atoms' charges, and gives any maximum of the density on a bond between two like atoms of a non-metal or metalloid to those atoms.", "Electrons between the atoms, as in an electride, count as an atom's unless the density has a maximum there.", "The values leave out spin–orbit coupling.", "The remaining notes are on the crystal's structure and ground state.", "A partly filled 5f shell has several states in r²SCAN, and a calculation can end in one that is up to 0.1 eV per atom above the lowest, with another gap and another ranking of the magnetic orders. In our tests, r²SCAN's volumes for metals with moments on plutonium ran from 6% too small to 10% too large.", "The ground state's moments on plutonium are the spins alone, without the orbital moments that spin–orbit coupling brings. The real moments on plutonium, and their order, may be quite different, and in many such metals they vanish.", "DFT can miss strong correlation in the 5f bands of plutonium, so the real states at the Fermi level may be quite different.", "r²SCAN can give a metal moments that are too large, or that the real one lacks, and can choose the wrong order."], "caution": "The crystal's structure or ground state is in some doubt; see the notes after the results.", "structure": {"cell": {"a": 4.369, "b": 6.338, "c": 13.625}, "sites": [["Pu", "4e", 0, 0.25, 0.3848], ["Ga", "4a", 0, 0, 0], ["Ga", "4e", 0, 0.25, 0.6071], ["Ga", "8h", 0, 0.0382, 0.8017]], "relaxed_in": "r²SCAN", "starting_structure": "a measured one from the Crystallography Open Database"}, "values": {"mean_charges_e": {"Pu": 1.12, "Ga": -0.28}, "charges_of_unlike_sites_e": {"Ga1": -0.3, "Ga2": -0.2, "Ga3": -0.31}, "mean_basin_volumes_Å3": {"Pu": 21.4, "Ga": 18.2}}, "ground_state": {"method": "r²SCAN", "program": "our DFT code", "energy_above_hull_meV_per_atom": 19, "magnetic_order": "antiferromagnetic"}, "notes_on_the_results": {"notes": ["The remaining notes are on the crystal's structure and ground state.", "In its magnetic order, a distortion strains the crystal by up to 0.2%, which is averaged out in the structure that is given.", "Spin–orbit coupling takes the ground state's density of states at the Fermi level from 0.47 to 0.60 per eV per atom."]}, "run_times": {"this_property": ["Our DFT code, r²SCAN single point with Bader charges (20 atoms, 288 k-points, spin-polarised): 2.0 min on 16 vCPUs (AMD EPYC)."]}}